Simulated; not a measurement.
{"formula": "BaPt2BiAs", "space_group": "P2_1/m", "property": "Bader charges", "method": {"name": "r²SCAN, with Bader's analysis of the density", "program": "our DFT code", "known_error": "In our tests on over 100 crystals, our DFT code's and VASP's mean charges of an element differed by 0.01 e in the median, and by about 0.3 e at most, in perchlorates, where our DFT code's match a calculation with all the electrons."}, "notes": ["Sites are numbered by element in the order of the structure's list, and are given only where an element's atoms differ by 0.05 e or more.", "A Bader charge is not an oxidation state: in a salt it's usually smaller, and in an alloy it also counts how the atoms share the space.", "Our own script averages the atoms' charges, and gives any maximum of the density on a bond between two like atoms of a non-metal or metalloid to those atoms.", "Electrons between the atoms, as in an electride, count as an atom's unless the density has a maximum there.", "The values leave out spin–orbit coupling."], "caution": "The crystal's structure or ground state is in some doubt; see the notes after the results.", "structure": {"cell": {"a": 5.222, "b": 4.517, "c": 10.603, "beta": 85.52}, "sites": [["Ba", "2e", 0.2115, 0.25, 0.2795], ["Pt", "2e", 0.2792, 0.25, 0.8595], ["Pt", "2e", 0.6473, 0.25, 0.4669], ["Bi", "2e", 0.7543, 0.25, 0.9879], ["As", "2e", 0.2655, 0.25, 0.6297]], "relaxed_in": "r²SCAN", "starting_structure": "a calculated one from the Open Quantum Materials Database"}, "values": {"mean_charges_e": {"Ba": 1.36, "Pt": -0.76, "Bi": 0.28, "As": -0.11}, "charges_of_unlike_sites_e": {"Pt1": -0.95, "Pt2": -0.58}, "mean_basin_volumes_Å3": {"Ba": 26.1, "Pt": 25.4, "Bi": 26.5, "As": 21.2}}, "ground_state": {"method": "r²SCAN", "program": "our DFT code", "energy_above_hull_meV_per_atom": 47, "magnetic_order": "none"}, "notes_on_the_results": {"notes": ["The remaining notes are on the crystal's structure and ground state.", "The crystal's relaxation moved far from the starting structure."]}, "run_times": {"this_property": ["Our DFT code, r²SCAN single point with Bader charges (10 atoms, 360 k-points): 30 s on 16 vCPUs (Intel Xeon)."]}}